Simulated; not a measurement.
{"material": "rutile TiO₂ with 2 Y for Ti and 1 O vacancy in 8 formula units, in the lowest arrangement found, as a (110) film clamped to the lattice of MoO₂", "wanted": "its permittivity, soft modes and gap, as a capacitor's dielectric", "series": ["rutile TiO₂ with 2 M for Ti and 1 O vacancy in 8 formula units, in the lowest arrangement found, as a (110) film clamped to the lattice of MoO₂: M changes", "rutile TiO₂ with 2 Y for Ti and 1 O vacancy in 8 formula units, in the lowest arrangement found, as a (110) film clamped to the lattice of an electrode: the electrode changes", "rutile TiO₂ with 2 Y for Ti and 1 O vacancy in 8 formula units, in the lowest arrangement found, as a (hkl) film clamped to the lattice of MoO₂: the film's plane changes"], "method": "Plane-wave PAW DFT in VASP 6.6.1 (a patched build, r10), at 0 K and without spin, in a neutral periodic cell, Ti₆Y₂O₁₅. It has a cutoff of 600 eV, mostly the GW potentials, a correction for Pulay stress, and 16 k-points, moved a quarter of a step off Γ. The learned potential PET-MAD relaxed all 16 distinct arrangements of the added and missing atoms, and the film keeps the stress-free cell's. It then searched for distortions from 33 shaken starts, and PBEsol relaxed its lowest minimum. The arrangements had two searches, of which the second and longer favoured symmetric ones, and replaced the first only if PBEsol put it 3 meV per formula unit lower. As the cell repeats, its added Y atoms form endless sheets of sites under 4.7 Å apart. Each functional relaxed the atoms and the lattice itself, and went on downhill wherever a vibration at Γ was unstable, alone or with a strain, whose stiffness was taken from the learned potential. So only distortions with this cell's period were tried. The film is a bulk cell with no surfaces, which can stretch and shear out of its plane. Its strain is counted from the stress-free cell's lattice in the same functional, with the shear that its dopants' order gives it, and is positive in tension. The electrode gives only its lattice, which is relaxed in that functional without spin, in a cell that lets its Mo atoms pair. The misfit is between the two crystals' lattices, each averaged to its ideal phase's symmetry. Force constants are by central differences: along all 66 directions in PBEsol, and along the soft and polar ones (43 in r²SCAN+rVV10 and 10 in the LDA) in the others, with PBEsol's between the rest. Optical permittivities and Born charges are by perturbation theory, which VASP doesn't have for meta-GGAs. So each permittivity that is labelled r²SCAN+rVV10 has that functional's structure and forces, but PBEsol's optical part and Born charges on that structure. For fields of 1 MV/cm, the atoms are relaxed at fixed strain under the field's forces on their zero-field Born charges, with the symmetry that the field leaves. Gaps are on a finer mesh through Γ. A hybrid's is for the r²SCAN+rVV10 structure, as PBEsol's gap there plus the hybrid's change from it on a coarse mesh. The dielectric-dependent hybrid is PBE0 with its share of exact exchange set to 1 over PBEsol's mean optical permittivity there.", "definitions": "Permittivities are relative and at fixed strain, for one domain with classical ions at 0 K, and have no part from moving walls, hopping defects or carriers. a, b and c are the conventional axes of the ideal rutile structure, as this cell deforms them. Where it shears them, values along a, b and c are along the three perpendicular directions that lie nearest to them. A mean is a third of the trace. A numerical range is for every force constant being 0.1 eV/Å² stiffer or softer, and a permittivity is given as over a value where a direction that carries a dipole is too flat to resolve. The permittivity between two fields is the change in electric displacement over the change in field, each applied to the relaxed cell. An axis's soft mode is the lowest transverse vibration that gives at least a tenth of the ions' permittivity along it, or else the one that gives most. Where several give about a tenth, a slight change in the forces can change which that is. Even with no strain, a film's plane can split equal vibrations, and so their share. A negative frequency is an imaginary one. A polar distortion is one that allows a polarisation which the ions on their ideal sites wouldn't, and may be only a dopant's off-centring. Shifts are from the nearest ideal sites, less the anions' mean shift. Their polarisation has no part from the electrons, and includes that of the atoms that move around a dopant or vacancy, which isn't ferroelectricity. Space groups hold within 0.012 Å, and coordinations are Hoppe's effective ones. A cell's framework is the bonds of the cations on Ti's sites, up to 1.3 times each one's mean length. The cell counts as its phase while it keeps most of the ideal framework's bonds, gains few others, and keeps roughly its shape, so it may be tilted, distorted, or rebuilt around a dopant.", "known_errors": ["Against measurements, where the first method is judged by marks that were set beforehand. In these checks alone, a cell with any polar distortion counts as having a 1/ε of 0, since none of the measured crystals is ferroelectric.", "1/ε of rutile, anatase, SnO₂ and GeO₂ at room temperature, in r²SCAN+rVV10, PBEsol and the LDA: 7 values are off by a mean 27%, 31% and 21%, or with signs −23%, −31% and −19% (mark 20%). That misses.", "1/ε of rutile, titanates and BaZrO₃ under 50 K, in r²SCAN+rVV10, PBEsol and the LDA: 6 values are off by a mean 32%, 49% and 31%, or with signs −27%, −49% and −2.7% (mark 20%). That misses.", "1/ε between undoped oxides or their axes, in r²SCAN+rVV10, PBEsol and the LDA: 20 changes are off by 23%, 24% and 26% of their mean size (mark 50%); the sign is right in 20, 20 and 20 of 20 (mark 80%). That passes. Scored again afterwards, with each polar cell's own permittivity: 20 changes are off by 24%, 26% and 26% of their mean size; the sign is right in 20, 19 and 20 of 20.", "1/ε with doping or alloying, in rutile, perovskites and MgO, where Al in rutile has only a sign, in r²SCAN+rVV10, PBEsol and the LDA: 7 changes are off by 132%, 122% and 136% of their mean size (mark 50%); the sign is right in 8, 5 and 7 of 10 (mark 80%). That misses. Scored again afterwards, with each polar cell's own permittivity: 7 changes are off by 62%, 72% and 63% of their mean size; the sign is right in 8, 6 and 7 of 10.", "Anatase's soft mode under strain, with no measurement on strained rutile, in r²SCAN+rVV10, PBEsol and the LDA: 3 changes are off by 113%, 121% and 62% of their mean size (mark 50%); the sign is right in 3, 3 and 3 of 3 (mark 100%). That misses.", "SrTiO₃'s permittivity between ±1 MV/cm at room temperature, from a fit that is probably extrapolated, and which of two directions in rutile a field lowers more, in r²SCAN+rVV10, PBEsol and the LDA: 1 value is off by 39%, 54% and 17%, or with signs 39%, 54% and 17% (mark 30%); the sign is right in 1, 1 and 1 of 1 (mark 100%). That misses.", "Undoped oxides' soft modes at room temperature, in r²SCAN+rVV10, PBEsol and the LDA: 11 values are off by a mean 17%, 27% and 15%, or with signs −14%, −27% and −9% (mark 15%). That misses.", "Lattice constants from rutile to RuO₂, IrO₂ and SnO₂, in r²SCAN+rVV10, PBEsol and the LDA: 6 changes are off by 10%, 17% and 16% of their mean size (mark 20%); the sign is right in 6, 6 and 6 of 6 (mark 100%). That passes.", "Undoped oxides' lattice constants at room temperature, in r²SCAN+rVV10, PBEsol and the LDA: 12 values are off by a mean 0.2%, 0.3% and 1.2%, or with signs −0.2%, −0.3% and −1.2% (mark 0.5%). That passes.", "Undoped oxides' optical permittivity, which for the first method is PBEsol's on its structure, in r²SCAN+rVV10, PBEsol and the LDA: 7 values are off by a mean 15%, 16% and 15%, or with signs 15%, 16% and 15% (mark 10%). That misses.", "Undoped oxides' gaps, mostly optical ones, in HSE06, the dielectric-dependent hybrid, r²SCAN+rVV10, PBEsol and the LDA: 18 values are off by a mean 8%, 6%, 29%, 42% and 40%, or with signs −2.6%, 3.0%, −29%, −42% and −40% (mark 10%); 11 changes are off by 38%, 20%, 38%, 48% and 43% of their mean size (mark 50%); the sign is right in 10, 11, 10, 9 and 10 of 11 (mark 80%). That passes.", "Undoped rutile TiO₂ is much too soft here. Its permittivity in r²SCAN+rVV10 is about 270 along a and 440 along c, against a measured 90 and 167 at room temperature, and 115 and 251 at 4 K (Samara and Peercy). So it probably turns polar too readily with strain or dopants. In PBEsol even the stress-free crystal distorts, by its vibration at (½, ½, ¼), which the real one doesn't.", "A ferroelectric cell's permittivity is that of one frozen domain. So a dopant or strain that makes it more polar can lower it here, and yet raise it at room temperature, by bringing the Curie point nearer. No such permittivity has a check against measurements.", "A finer k-mesh moved a soft mode's force constant by up to 0.1 eV/Å² in rutile, anatase and SrTiO₃, which is about 3% of a permittivity of 100, and 30% of one of 1,000. Equivalent axes can differ by as much. Four cases were repeated whole on finer meshes, which moved their gaps by under 1%.", "In the first 63 repeats in Quantum ESPRESSO, with other potentials, PBEsol's 1/ε differed by a median 3%. Soft crystals differed more: KTaO₃'s permittivity was about 330 here and 2,500 there, and BaO's 109 and 75.", "A doped cell is one arrangement, and not an average over them. So the arrangement, and the cell's shape, can decide the sign of a change, and of a trend with the share.", "The learned potential slightly favours polar forms. Of the first 135 cells that were searched again from another seed, two ended lower, by 1 and 4 meV per formula unit. "], "doubts": ["Some of these results are doubtful; see the notes after them."], "static_permittivity_normal_to_the_film": {"PBEsol": 10.3, "LDA": 10.1}, "static_permittivity_along_a_b_c": {"PBEsol": [42.9, 42.9, 26.0], "LDA": [41.6, 41.6, 24.8]}, "mean_static_permittivity": {"PBEsol": 37.3, "LDA": 36.0}, "principal_static_permittivities": {"PBEsol": [10.3, 25.8, 75.8], "LDA": [10.1, 24.3, 73.4]}, "optical_permittivity_along_a_b_c": {"PBEsol": [5.12, 5.12, 5.61], "LDA": [5.2, 5.2, 5.7]}, "normal to the film": {"static_permittivity's_numerical_range": {"PBEsol": [10.2, 10.4], "LDA": [10.0, 10.2]}, "permittivity_between_fields_of_±1_MV_per_cm": {"PBEsol": 10.3, "LDA": 10.1}, "energy_stored_in_each_field_J_per_cm3": {"PBEsol": [0.41, 0.41], "LDA": [0.41, 0.4]}}, "the_cell's_lowest_and_highest_optical_vibration_per_cm": {"PBEsol": [65, 815]}, "gap_eV": {"PBEsol": 2.55, "LDA": 2.49, "HSE06": 4.22, "dielectric-dependent hybrid": 4.43}, "space_group": {"r²SCAN+rVV10": "P1, with a polar distortion", "PBEsol": "C2, whose arrangement is itself polar", "LDA": "C2, whose arrangement is itself polar"}, "a_b_c_A": {"PBEsol": [5.16, 5.16, 2.779], "LDA": [5.103, 5.103, 2.763]}, "angles_deg": {"PBEsol": [90.0, 90.0, 77.8], "LDA": [90.0, 90.0, 78.6]}, "volume_per_formula_unit_A3": {"PBEsol": 36.15, "LDA": 35.26}, "as_a_film": {"normal_along_a_b_c": [0.75, 0.66, 0.03], "electrode's_a_c_A": {"PBEsol": [4.846, 2.773], "LDA": [4.814, 2.758]}, "strain_of_a_c_that_sets_the_plane_percent": {"PBEsol": [2.06, -11.12], "LDA": [2.52, -11.03]}, "mean_stress_in_the_plane_GPa": {"PBEsol": -1.5, "LDA": -0.1}, "energy_over_the_stress-free_cell_meV_per_formula_unit": {"PBEsol": 209.6, "LDA": 232.2}}, "changes": {"from": "rutile TiO₂ with 2 Y for Ti and 1 O vacancy in 8 formula units, in the lowest arrangement found, as a (110) film at 0% biaxial strain", "1000 over the static permittivity normal to the film": {"PBEsol": 26.5, "LDA": 27.2, "methods_agree_on_the_sign": "yes"}, "1000 over the mean static permittivity": {"PBEsol": -1.5, "LDA": -3.0, "methods_agree_on_the_sign": "no"}, "the permittivity between fields of ±1 MV/cm normal to the film": {"PBEsol": -3.8, "LDA": -3.8, "methods_agree_on_the_sign": "yes"}, "the gap, in eV": {"PBEsol": -0.02, "LDA": -0.05, "HSE06": 0.04, "dielectric-dependent hybrid": 0.17, "methods_agree_on_the_sign": "no"}}, "notes_on_the_results": {"doubts": ["The rutile cell ends in another form in r²SCAN+rVV10 than in PBEsol and the LDA, so their values are for different structures, in which some distances differ by about 0.9 Å or more, even at one volume.", "The rutile cell is partly rebuilt, since in r²SCAN+rVV10 its framework has 5 bonds that the ideal phase lacks.", "The rutile cell is partly rebuilt, since in PBEsol and the LDA its framework has 2 bonds that the ideal phase lacks.", "The functionals end in different space groups, which adds to their differences.", "The dopants have one of several orientations to the film, the same at every strain. In the stress-free cell, PBEsol's permittivity is 14.1 normal to this plane, and 14.1 to 46.4 over the planes that are equivalent without dopants or distortions.", "Since the film keeps the shear of its dopants' order, lengths in its plane differ by up to 5.3% in r²SCAN+rVV10 from those of an unsheared film on that electrode, whose permittivity could differ by tens of percent."]}, "run_times": ["a search with the learned potential PET-MAD, 3 runs (12 to 23 atoms): 35 to 134 s each on 16 vCPUs (AMD EPYC).", "a search with the learned potential PET-MAD (23 atoms): 186 s on 32 vCPUs (AMD EPYC).", "PBEsol relaxation in VASP, 5 runs (12 to 23 atoms): 153 to 681 s each on 16 vCPUs (AMD EPYC, Intel Xeon).", "PBEsol forces on displaced atoms in VASP, 10 runs (23 atoms): 782 to 1,573 s each on 16 vCPUs (AMD EPYC, Intel Xeon).", "r²SCAN+rVV10 relaxation in VASP, 10 runs (12 to 23 atoms): 631 to 1,481 s each on 16 vCPUs (AMD EPYC, Intel Xeon).", "PBEsol permittivity and Born charges by perturbation theory in VASP, 3 runs (23 atoms): 1,438 to 1,610 s each on 16 vCPUs (AMD EPYC, Intel Xeon).", "r²SCAN+rVV10 forces on displaced atoms in VASP, 40 runs (23 atoms): 623 to 1,312 s each on 16 vCPUs (AMD EPYC, Intel Xeon).", "r²SCAN+rVV10 relaxation under constant forces in VASP, 4 runs (23 atoms): 959 to 1,676 s each on 16 vCPUs (AMD EPYC).", "r²SCAN+rVV10 levels on a fine mesh in VASP (23 atoms): 557 s on 16 vCPUs (AMD EPYC).", "PBEsol relaxation under constant forces in VASP, 2 runs (23 atoms): 165 to 326 s each on 16 vCPUs (AMD EPYC, Intel Xeon).", "PBEsol levels on a fine mesh in VASP, 3 runs (23 atoms): 341 to 417 s each on 16 vCPUs (AMD EPYC).", "LDA relaxation in VASP, 3 runs (12 to 23 atoms): 249 to 462 s each on 16 vCPUs (AMD EPYC).", "LDA forces on displaced atoms in VASP, 3 runs (23 atoms): 539 to 915 s each on 16 vCPUs (AMD EPYC, Intel Xeon).", "LDA permittivity and Born charges by perturbation theory in VASP (23 atoms): 1,414 s on 16 vCPUs (AMD EPYC).", "LDA relaxation under constant forces in VASP, 2 runs (23 atoms): 192 to 238 s each on 16 vCPUs (AMD EPYC, Intel Xeon).", "LDA levels on a fine mesh in VASP (23 atoms): 396 s on 16 vCPUs (AMD EPYC).", "HSE06 single point in VASP, 2 runs (23 atoms): 889 to 970 s each on 32 vCPUs (AMD EPYC).", "dielectric-dependent hybrid single point in VASP (23 atoms): 625 s on 32 vCPUs (AMD EPYC)."]}